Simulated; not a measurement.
{"formula": "CuNiO2", "space_group": "P6_3/mmc", "property": "plasma frequency and Fermi velocity", "method": {"name": "r²SCAN+U (U = 3 eV on Cu and 2.4 eV on Ni)", "program": "The DFT code and BoltzTraP2 26.3.1", "known_error": "In our tests on 28 metals, its plasma frequencies missed the measured ones by 13% in the median and were mostly too high, most of all in the magnets Fe and FeSn, at 1.7 and 2.6 times the measured."}, "notes": ["BoltzTraP2 interpolated the bands from 208 irreducible k-points. The sums over the Fermi surface are at 300 K, without spin–orbit coupling. The plasma frequency is Drude's, unscreened. All electrons are taken to have one mean free path λ, which isn't calculated. Correlations that make electrons heavier are left out.", "These figures depend on the U, and this method can leave a real Mott insulator metallic.", "These are the figures of the magnetic order that is given, and can change much with that order.", "The remaining notes are on the crystal's structure and ground state.", "r²SCAN+U can choose the wrong magnetic order, or give one to a crystal that really has none."], "caution": "The crystal's structure or ground state is in some doubt; see the notes after the results.", "values": {"plasma_frequency_eV": 3.1, "rms_fermi_velocity_1e5_m_per_s": 3.19, "resistivity_times_mean_free_path_1e-16_ohm_m2": 17.2, "lowest_plasma_frequency_eV": 2.91, "highest_plasma_frequency_eV": 3.19, "resistivity_times_mean_free_path_along_best_axis_1e-16_ohm_m2": 16.0, "resistivity_times_mean_free_path_along_worst_axis_1e-16_ohm_m2": 20.2, "spin_polarisation_of_current_percent": 100}, "structure": {"cell": {"a": 2.929, "c": 11.311}, "sites": [["Cu", "2c", "1/3", "2/3", 0.25], ["Ni", "2a", 0, 0, 0], ["O", "4f", "1/3", "2/3", 0.0895]], "relaxed_in": "r²SCAN+U (U = 3 eV on Cu and 2.4 eV on Ni)", "starting_structure": "a calculated one from the Alexandria database"}, "ground_state": {"method": "r²SCAN+U", "program": "dft", "energy_above_hull_meV_per_atom": 134, "magnetic_order": "ferromagnetic"}, "notes_on_the_results": {"notes": ["The plasma frequency is 3.19 eV in the ab plane and 2.91 along c, with a root mean square of 3.10.", "The resistivity times λ is 16.0 × 10⁻¹⁶ Ω m² in the ab plane and 20.2 along c, with a harmonic mean of 17.2.", "The mean plasma frequency is 3.10 eV for the majority spin and 0.00 eV for the minority spin, which add in squares. In these sums the two spins have 0.38 and 0.00 states per eV and atom. With one relaxation time, the current's spin polarisation is 100%, in favour of the majority spin.", "The remaining notes are on the crystal's structure and ground state.", "Another structure of this formula, one from the Materials Project in space group C2/m, lies 118 meV per atom below the crystal.", "The crystal comes out as a metal with its U, which suits insulators: a U favours moments, and an order of charges or orbitals that would open a gap can be missed."]}, "run_times": {"this_property": ["r²SCAN+U single point with band energies, 3 runs (8 atoms, 1,445 k-points, spin-polarised): from 8 s (bands at 90 k-points) to 15 s (bands at 208 k-points) on 16 vCPUs, summing to 37 s.", "BoltzTraP2, band interpolation and Boltzmann transport, 2 runs (8 atoms, 5 bands): 5 s (90 irreducible k-points) and 5 s (208 irreducible k-points) on 4 vCPUs (Intel Xeon).", "Together these used 11 vCPU-minutes."]}}